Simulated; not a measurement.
{"formula": "LaY3Al4", "space_group": "P4/mmm", "property": "optical response and colour of a metal", "method": {"name": "r²SCAN", "program": "dft", "known_error": "In our tests on 21 metals, its reflectance near 633 nm missed the measured one by 4 percentage points in the median, but by 19 to 28 in copper, TiN and AuAl₂, and in an earlier test by 38 in VN."}, "notes": ["The spectrum is that of independent particles, without local fields or spin–orbit coupling. The free electrons' damping isn't calculated, but taken as 0.1 eV. The transitions between bands are smeared by 0.1 eV, and their lifetimes, which would smooth peaks and dips, are left out.", "A reflectance is a flat surface's at normal incidence, and the colour is that of its mirror reflection in daylight. They and ε are means over polarisations. The film is free-standing and has that mean ε, and the sunlight is AM1.5G. The sphere is far smaller than the wavelength, and a value for a range is a mean over photon energy. The dip is the lowest clear local minimum from 390 to 750 nm, and its place is only rough.", "r²SCAN misplaces the f levels of La, so the transitions from or to them are unreliable.", "The lowest plasmon is taken as the first energy at which ε₁ rises through zero with an ε₂ under 2, or under 5 if that zero is sharp. The strongest peak of energy loss can lie far higher. Over 8 eV ε₁ often grazes zero, so the plasmon can be many eV wide, and another zero could have counted. Its energy hasn't been tested against measurement."], "structure": {"cell": {"a": 5.172, "c": 7.319}, "sites": [["La", "1a", 0, 0, 0], ["Y", "1b", 0, 0, 0.5], ["Y", "1c", 0.5, 0.5, 0], ["Y", "1d", 0.5, 0.5, 0.5], ["Al", "4i", 0, 0.5, 0.2628]], "relaxed_in": "r²SCAN", "starting_structure": "a calculated one from the Alexandria database"}, "values": {"unscreened_plasma_energy_of_free_electrons_eV": 3.5, "polarisation_of_plasmon_and_onset": "none, as they are those of the mean ε", "lowest_plasmon_eV": 13.14, "interband_onset_eV": null, "reflectance_percent": {"450 nm": 62, "550 nm": 63, "633 nm": 63, "650 nm": 62}, "permittivity_at_633_nm": {"ε1": -2.8, "ε2": 32}, "dip_in_reflectance": {"wavelength_nm": 500, "reflectance_percent": 59}, "interband_ε2": {"0.5 eV": 4.8, "0.75 eV": 11, "1 eV": 23, "1.25 eV": 37, "1.5 eV": 39, "2 eV": 32, "3 eV": 15, "5 eV": 3.5}, "plasmonic_quality_−ε1/ε2_at_633_nm": 0.09, "colour_CIELAB": {"L*": 83, "a*": 2, "b*": 0, "C*": 2}, "sunlight_absorbed_by_an_opaque_piece_percent": 40, "daylight_through_a_10_nm_film_percent": 16, "width_of_hyperbolic_range_eV": 0.0, "absorption_of_a_small_sphere_in_water_um2_per_um3": {"400 to 700 nm": 12, "700 to 1350 nm": 2.9}, "mean_interband_ε2_from_800_to_2500_nm": 24}, "ground_state": {"method": "r²SCAN", "program": "dft", "energy_above_hull_meV_per_atom": 63, "magnetic_order": "none"}, "notes_on_the_results": {"notes": ["The mean ε₁ first rises through zero at 0.59 eV, but with an ε₂ of 13 that is too damped to count as a plasmon. The lowest zero that is sharp, or has little loss, is the plasmon at 13.14 eV.", "Up to 8 eV, the mean ε₂ of the transitions between bands has local peaks of 39 at 1.4 eV and 7.2 at 6.6 eV. It is already over 1 at 0.3 eV, the lowest energy that is looked at, so no onset is given. A clear window, in which it stays under 1 just above the plasmon, is looked for only where the plasmon lies under 5 eV.", "Between 0.5 and 5 eV, a small sphere of it in water absorbs with its most prominent peak at 4.94 eV, where its cross-section for each volume is 140 μm² per μm³ and ε is −2.4 + 3.4i for the polarisation that absorbs most. The sphere's plasmon needs ε₁ near −3.5 and a small ε₂.", "From 1.80 eV to 1.86 eV, ε₁ is negative for one polarisation and positive for another. But to count as hyperbolic it has to be larger in size than ε₂ in both, and no such range is 0.05 eV wide. Within that stretch it comes nearest at 1.83 eV, where ε is −1.0 + 35i across c and 1.0 + 35i along c."]}, "run_times": {"this_property": ["r²SCAN single point with independent-particle optics (8 atoms, 294 k-points, 147-point k-mesh for the optics, 112 bands, k·p interpolation between the k-points): 32 s on 4 vCPUs (AMD EPYC)."]}}